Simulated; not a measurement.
{"material": "amorphous SiO₂/largely crystalline HfO₂ with an oxide layer of 50% Ce and 50% Yb, at 3.6×10¹⁴ cations/cm²", "family": "thinner and thicker dipole layers between amorphous silica and largely crystalline hafnia", "design": {"dopant": "Ce", "codopant": "Yb", "share": 50, "cations": 4}, "added_cations_1e14_per_cm2": {"Ce": 1.81, "Yb": 1.81}, "method": "Learned potentials made this structure. NEP89 quenched the two films, and PET-MAD relaxed them, and then, with every mass set to 25 u, melted the middle of the stack at 5000 K, held it at 3200 K for 4.5 ps, cooled it to 1400 K in 9 ps and then to 100 K, and relaxed it. r²SCAN in VASP at 420 eV (PAW, Γ point, dipole correction) then relaxed it for up to 12 steps, towards 0.12 eV/Å. Atoms tagged 0 stayed where the potentials put them, and those tagged 2 moved as one body. A threshold shift is the vacuum step of a blank, which is the same stack with a layer of HfO₂, less this stack's. The learned potential is poor for open 4f shells, so it melted Lu in place of Yb, and only the DFT relaxation tells the two apart. There Yb is trivalent, with its 4f electrons held in the core, so their levels are left out of the gap. Our DFT code has no PAW file of Eu, Gd or Yb with 4f in the core, so VASP calculated these cells. The undoped ones are our DFT code's. The blank's layer has as many cations as this one. What HSE06 adds to the blank is taken from a blank with eight. No cell was tested for whether bonds still join the silica to the hafnia.", "check_against_measurements": "At this dose the method failed its check. With La, Al and Y, mean shifts from the blank were 0.165 V off, where predicting no shift gives 0.166, though the three came out in the measured order. From the stack with no layer, which wasn't the check's zero, they were 0.05 V off. The measured values were interpolated or scaled from other doses, and the other elements and quantities are unchecked at this one. No measured shift was compared for Ce. No measured shift was compared for Yb.", "limits": "There is no silicon channel, gate metal or fixed charge, and the layer was put at the interface by hand. The potentials have no explicit long-range electrostatics. PET-MAD's energies favour large dipoles more than r²SCAN's do, so it probably exaggerates differences between layers. The slab's free faces can set its gap. The melt's height is fixed by an assumed volume for each oxide, which the added thickness mostly repeats.", "note": "This is one small glass. Its step scatters from glass to glass by 0.6 to 1.2 V, depending on the layer, so only the mean of many is a prediction. A state's shares are of its weight inside VASP's PAW spheres, and another division would give other shares.", "zero_of_the_shifts": "The blank only adds HfO₂ to HfO₂, which should shift nothing, yet its vacuum step lies 0.21 ± 0.05 V from that of the stack with no layer, for an unknown cause. So the zero of these shifts is unsure by about that much, and those from the blank were mostly more negative than the measured ones.", "threshold_shift_of_all_cells_V": {"mean": -0.228, "standard_error": 0.074, "cells": 122, "mean_from_the_stack_with_no_layer": -0.015}, "r2SCAN": {"vacuum_step_hafnia_less_silica_eV": -2.212, "slab_gap_eV": 0.93, "highest_filled_state_shares": {"O": 0.89, "Si": 0.01, "Hf": 0.04, "Ce": 0.0, "Yb": 0.06}, "lowest_empty_state_shares": {"O": 0.02, "Si": 0.0, "Hf": 0.0, "Ce": 0.98, "Yb": 0.0}, "threshold_shift_V": -0.105, "largest_force_left_eV_per_angstrom": 0.251, "dopants": {"Ce": {"effective_coordination_number": 5.05, "oxygen_bond_angstrom": 2.26, "share_of_its_oxygens_on_Si": 0.18, "share_of_its_oxygens_on_Hf": 0.91}, "Yb": {"effective_coordination_number": 4.58, "oxygen_bond_angstrom": 2.146, "share_of_its_oxygens_on_Si": 0.5, "share_of_its_oxygens_on_Hf": 0.62}}, "Si_O_Si_bridges": 41, "oxygens_on_one_Si": 14, "O_O_bonds": 0}, "structure_from_the_learned_potentials": {"cell_angstrom": [10.5, 10.5, 28.0], "elements": "O O Si O Si O O O O O Si Si O O O O O O O Si O O Si O O O O O Si O O O O Si O Si O Si O O Si O O O Si O O O Si O Si Si Si Si Si O O O O O O O O O Si Si Si Si O Si O Si Hf O O O Hf Hf O O O O O O Hf Hf O O O O O O O O O O O O O O O Hf Hf O O Hf Hf O O Hf Hf O O O Hf O O Hf Hf Hf O Hf O O O O O Hf O O Hf Hf O Hf O O O O Hf Hf O O Hf Hf O Ce O O O O O Yb Yb O Ce", "tags": "00010011011110000011101100110101000001010110010010111111110011111000000011221221212122212111122122222211211112222122112211212112221121111212111211111111111", "positions_angstrom": [[3.497, 2.172, 6.252], [4.709, 10.22, 8.579], [0.591, 2.062, 8.614], [7.526, 2.636, 9.243], [2.102, 1.363, 6.262], [1.678, 7.81, 5.154], [10.174, 1.589, 13.164], [4.792, 5.182, 12.617], [9.574, 1.588, 8.27], [8.737, 0.498, 10.468], [6.892, 4.012, 9.75], [9.43, 5.177, 11.434], [5.524, 3.763, 10.682], [1.025, 2.388, 5.597], [9.637, 4.157, 6.345], [4.038, 8.484, 5.806], [7.383, 0.137, 8.221], [5.687, 0.768, 6.412], [5.267, 7.856, 10.517], [4.177, 4.586, 11.255], [10.04, 6.168, 10.308], [10.448, 8.305, 8.887], [4.752, 1.015, 9.558], [7.971, 4.683, 10.776], [1.365, 6.654, 7.535], [8.922, 6.267, 7.966], [7.953, 7.806, 10.072], [2.446, 7.908, 9.78], [2.509, 8.99, 5.912], [1.589, 9.288, 14.168], [2.26, 10.498, 5.387], [2.298, 1.246, 12.897], [4.19, 7.248, 8.183], [8.236, 1.189, 9.089], [9.948, 6.637, 5.619], [6.011, 10.142, 7.553], [7.526, 5.428, 5.925], [3.948, 7.238, 9.763], [5.747, 3.474, 6.327], [4.576, 2.904, 18.097], [4.978, 2.168, 6.866], [6.876, 7.059, 12.482], [3.321, 9.47, 12.197], [4.911, 2.234, 8.51], [9.001, 5.64, 6.474], [6.831, 9.507, 11.941], [5.216, 6.1, 6.287], [1.629, 1.094, 7.81], [3.522, 0.554, 12.104], [0.963, 3.523, 7.974], [1.919, 8.706, 12.682], [9.287, 7.177, 9.292], [7.793, 6.252, 13.569], [6.458, 0.576, 12.009], [6.751, 8.04, 11.213], [3.761, 5.689, 10.18], [9.582, 3.426, 15.338], [4.991, 0.96, 12.734], [6.573, 4.87, 8.38], [2.074, 9.091, 7.465], [7.997, 7.129, 14.943], [6.087, 0.947, 10.467], [6.867, 9.144, 16.355], [7.234, 4.82, 13.951], [7.552, 7.67, 16.384], [6.244, 4.941, 6.773], [4.938, 7.596, 6.815], [1.471, 7.997, 8.46], [6.199, 8.6, 7.087], [1.042, 6.544, 5.936], [1.518, 5.007, 5.652], [0.704, 3.779, 6.372], [9.756, 3.911, 18.734], [1.508, 2.356, 15.088], [6.265, 6.566, 21.031], [9.765, 4.044, 20.841], [4.451, 6.432, 17.254], [8.015, 5.451, 21.323], [8.011, 9.33, 22.777], [8.123, 2.864, 18.453], [6.265, 4.042, 20.839], [10.141, 5.311, 17.181], [2.765, 6.566, 21.032], [4.233, 5.416, 19.135], [4.514, 5.452, 21.323], [1.013, 0.204, 21.309], [8.018, 6.891, 22.843], [7.794, 0.272, 19.199], [9.764, 1.323, 21.023], [4.013, 8.203, 18.035], [4.376, 0.071, 19.198], [6.453, 6.806, 17.253], [1.656, 10.188, 16.944], [4.512, 9.331, 22.78], [4.515, 6.891, 22.846], [9.429, 0.589, 16.04], [6.262, 9.294, 20.827], [4.513, 4.077, 22.792], [9.765, 6.569, 21.021], [4.512, 1.636, 22.837], [9.765, 9.297, 20.825], [6.265, 8.041, 22.413], [2.521, 9.474, 18.649], [0.999, 3.081, 17.931], [2.765, 9.292, 20.826], [10.404, 0.574, 11.474], [0.872, 4.055, 16.002], [3.917, 0.617, 15.563], [10.421, 3.978, 11.81], [1.014, 5.452, 21.322], [9.765, 8.039, 22.408], [1.015, 4.078, 22.794], [1.014, 1.635, 22.84], [6.155, 1.003, 17.425], [2.765, 8.04, 22.414], [2.764, 1.318, 21.021], [0.97, 5.324, 19.296], [8.69, 1.868, 14.675], [9.765, 2.785, 22.421], [6.264, 2.784, 22.419], [1.019, 0.304, 19.256], [2.037, 0.425, 15.136], [8.013, 4.077, 22.795], [8.863, 7.974, 17.399], [2.763, 4.042, 20.838], [8.537, 5.524, 19.217], [6.75, 2.271, 15.182], [4.513, 0.202, 21.307], [1.01, 6.89, 22.843], [6.264, 1.319, 21.025], [2.861, 4.017, 18.662], [1.333, 3.158, 12.946], [8.014, 1.635, 22.841], [4.967, 2.152, 16.108], [2.725, 4.984, 16.945], [2.918, 3.699, 11.784], [0.931, 8.209, 18.608], [1.013, 9.33, 22.779], [10.051, 6.772, 18.568], [8.014, 0.205, 21.308], [9.199, 6.058, 12.781], [0.714, 9.324, 11.739], [6.442, 2.117, 18.969], [2.764, 2.784, 22.417], [4.144, 6.902, 15.452], [6.048, 9.431, 18.279], [3.502, 1.049, 10.551], [2.246, 7.16, 12.701], [0.793, 1.8, 10.206], [1.491, 4.732, 14.198], [4.418, 3.585, 14.874], [3.291, 5.874, 13.932], [5.928, 3.404, 13.401], [7.439, 1.577, 12.8], [9.92, 10.277, 17.885]]}, "structure_after_r2SCAN": {"cell_angstrom": [10.5, 10.5, 28.0], "elements": "O O Si O Si O O O O O Si Si O O O O O O O Si O O Si O O O O O Si O O O O Si O Si O Si O O Si O O O Si O O O Si O Si Si Si Si Si O O O O O O O O O Si Si Si Si O Si O Si Hf O O O Hf Hf O O O O O O Hf Hf O O O O O O O O O O O O O O O Hf Hf O O Hf Hf O O Hf Hf O O O Hf O O Hf Hf Hf O Hf O O O O O Hf O O Hf Hf O Hf O O O O Hf Hf O O Hf Hf O Ce O O O O O Yb Yb O Ce", "tags": "00010011011110000011101100110101000001010110010010111111110011111000000011221221212122212111122122222211211112222122112211212112221121111212111211111111111", "positions_angstrom": [[3.497, 2.172, 6.252], [4.709, 10.22, 8.579], [0.591, 2.062, 8.614], [7.526, 2.63, 9.28], [2.102, 1.363, 6.262], [1.678, 7.81, 5.154], [10.099, 1.507, 13.17], [4.75, 5.244, 12.517], [9.574, 1.588, 8.27], [8.723, 0.485, 10.469], [6.858, 4.004, 9.741], [9.356, 5.175, 11.424], [5.473, 3.742, 10.662], [1.025, 2.388, 5.597], [9.637, 4.157, 6.345], [4.038, 8.484, 5.806], [7.383, 0.137, 8.221], [5.687, 0.768, 6.412], [5.239, 7.846, 10.508], [4.125, 4.603, 11.183], [9.997, 6.17, 10.324], [10.448, 8.305, 8.887], [4.714, 1.015, 9.54], [7.888, 4.711, 10.788], [1.365, 6.654, 7.535], [8.922, 6.267, 7.966], [7.931, 7.82, 10.04], [2.437, 7.918, 9.784], [2.509, 8.99, 5.912], [1.446, 9.279, 14.071], [2.26, 10.498, 5.387], [2.199, 1.229, 12.819], [4.19, 7.248, 8.183], [8.236, 1.189, 9.089], [9.948, 6.637, 5.619], [6.011, 10.142, 7.553], [7.526, 5.428, 5.925], [3.926, 7.241, 9.748], [5.747, 3.474, 6.327], [4.291, 3.036, 17.882], [4.978, 2.168, 6.866], [6.851, 7.043, 12.425], [3.258, 9.444, 12.172], [4.911, 2.234, 8.51], [9.001, 5.64, 6.474], [6.794, 9.5, 11.925], [5.216, 6.1, 6.287], [1.629, 1.094, 7.81], [3.454, 0.525, 12.067], [0.963, 3.523, 7.974], [1.849, 8.661, 12.607], [9.28, 7.186, 9.281], [7.708, 6.218, 13.529], [6.388, 0.556, 11.98], [6.728, 8.036, 11.172], [3.719, 5.672, 10.086], [9.352, 3.41, 15.303], [4.92, 0.931, 12.715], [6.573, 4.87, 8.38], [2.074, 9.091, 7.465], [7.806, 7.107, 14.909], [6.041, 0.945, 10.454], [6.625, 9.244, 16.167], [7.157, 4.771, 13.884], [7.277, 7.755, 16.27], [6.244, 4.941, 6.773], [4.938, 7.596, 6.815], [1.471, 7.997, 8.46], [6.199, 8.6, 7.087], [1.042, 6.544, 5.936], [1.518, 5.007, 5.652], [0.704, 3.779, 6.372], [9.42, 4.009, 18.486], [1.345, 2.452, 14.967], [5.929, 6.647, 20.795], [9.429, 4.124, 20.605], [4.162, 6.543, 17.103], [7.679, 5.531, 21.087], [7.675, 9.41, 22.54], [7.786, 2.955, 18.286], [5.929, 4.122, 20.603], [9.856, 5.425, 16.975], [2.429, 6.646, 20.796], [3.926, 5.504, 18.947], [4.178, 5.532, 21.087], [0.677, 0.284, 21.072], [7.682, 6.972, 22.607], [7.504, 0.325, 18.988], [9.428, 1.403, 20.787], [3.679, 8.319, 17.799], [4.028, 0.164, 18.983], [6.154, 6.976, 17.192], [1.286, 10.276, 16.762], [4.176, 9.411, 22.544], [4.179, 6.971, 22.61], [9.134, 0.59, 15.879], [5.926, 9.374, 20.591], [4.177, 4.158, 22.556], [9.429, 6.649, 20.785], [4.176, 1.716, 22.601], [9.429, 9.377, 20.589], [5.929, 8.121, 22.177], [2.201, 9.566, 18.424], [0.719, 3.206, 17.762], [2.429, 9.372, 20.59], [10.387, 0.544, 11.449], [0.617, 4.152, 15.816], [3.615, 0.675, 15.467], [10.287, 3.915, 11.769], [0.677, 5.532, 21.086], [9.429, 8.119, 22.172], [0.679, 4.158, 22.558], [0.678, 1.715, 22.603], [5.831, 1.104, 17.288], [2.429, 8.12, 22.178], [2.428, 1.398, 20.785], [0.664, 5.425, 19.076], [8.478, 1.895, 14.535], [9.428, 2.865, 22.185], [5.928, 2.864, 22.183], [0.699, 0.388, 19.049], [1.759, 0.481, 14.961], [7.677, 4.157, 22.559], [8.564, 8.091, 17.301], [2.427, 4.122, 20.602], [8.226, 5.604, 18.985], [6.512, 2.259, 15.039], [4.177, 0.282, 21.071], [0.674, 6.97, 22.607], [5.928, 1.399, 20.789], [2.534, 4.125, 18.453], [1.248, 3.164, 12.851], [7.678, 1.715, 22.605], [4.71, 2.209, 15.914], [2.443, 5.118, 16.753], [2.871, 3.737, 11.776], [0.61, 8.317, 18.417], [0.677, 9.41, 22.543], [9.764, 6.846, 18.386], [7.678, 0.285, 21.072], [9.146, 6.024, 12.8], [0.671, 9.282, 11.629], [6.083, 2.274, 18.795], [2.428, 2.864, 22.181], [4.084, 6.907, 15.268], [5.727, 9.553, 18.072], [3.457, 1.046, 10.526], [2.188, 7.117, 12.641], [0.779, 1.802, 10.218], [1.271, 4.775, 14.04], [4.212, 3.648, 14.677], [3.188, 5.757, 13.858], [5.812, 3.426, 13.248], [7.36, 1.612, 12.71], [9.594, 10.307, 17.735]]}, "run_times": ["melt and quench of 2 cells with the learned potential PET-MAD, 64 runs (155 atoms): 1,972 to 4,486 s each on 4 vCPUs (AMD EPYC, Intel Xeon).", "r²SCAN relaxation in VASP, 128 runs (155 atoms): 1,279 to 12,850 s each on 16 vCPUs (AMD EPYC, Intel Xeon).", "HSE06 single point in VASP, 4 runs (155 atoms): 1,274 to 2,523 s each on 16 vCPUs (AMD EPYC, Intel Xeon)."]}